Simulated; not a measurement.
{"formula": "CuCo4GaS8", "space_group": "F-43m", "property": "surface energy and band edges", "of": {"face": "(1 1 0)", "terminations": ["half a plane of S, with 2 Co at 0.18 Å beneath it as cut", "half a plane of S, with CuCo2GaS4 at 1.50 Å beneath it as cut"]}, "method": {"name": "r²SCAN on a slab, with HSE06 for the band edges that are marked so", "program": "dft", "known_error": "In our tests on ten faces, ionisation energies were on average 0.4 eV off in HSE06 and 0.8 in r²SCAN, and up to 1.1 and 1.7 too low (MgO), and seven faces' affinities 0.3 and 0.4 eV off on average, and up to 0.9 and 1.2; the surface energy is untested."}, "notes": ["The slab has no spin, so any moment that Co would take up at the face is left out.", "The band edges given are the crystal's own.", "The surface stress is rough: in our test on one face of a metal, it went from 0.8 to 1.9 N/m with the mesh and the thickness.", "The cut leaves half of one plane on each side, and a face that ends in a whole plane can have very different values.", "The cut breaks 10.9 Co–S (2.23 to 2.29 Å), 3.1 Cu–S (2.29 Å) and 1.6 Ga–S (2.29 Å) bonds per nm², for the two new faces together.", "The slab's two sides differ, so its energy and stress are their means, and any pair of numbers is in the order of the terminations.", "The slab is bare and stoichiometric. A learned potential (PET-OMat) chose its cut and starting positions, from which r²SCAN relaxed it, with its middle held. A reconstruction may have been missed.", "The remaining notes are on the crystal's structure and ground state.", "r²SCAN puts Cu's and Ag's filled d levels too high, so such a compound's gap is typically 0.6 to 1.1 eV too narrow, and can close."], "caution": "Some of these results are doubtful; see the notes after them.", "structure": {"cell": {"a": 9.534}, "sites": [["Cu", "4a", 0, 0, 0], ["Co", "16e", 0.6277, 0.6277, 0.6277], ["Ga", "4c", 0.25, 0.25, 0.25], ["S", "16e", 0.3886, 0.3886, 0.3886], ["S", "16e", 0.8615, 0.8615, 0.8615]], "relaxed_in": "r²SCAN", "starting_structure": "a guess, made by putting other elements into another crystal's structure, and relaxing or resizing it with learned potentials", "slab": {"atoms": 84, "thickness_A": 20.2, "surface_cell": {"a": 6.74, "b": 9.53, "gamma": 90.0}}}, "values": {"mean_surface_energy_J_per_m2": 1.26, "ionisation_energy_eV": [5.93, 6.23], "electron_affinity_eV": [5.02, 5.32], "ionisation_energy_hse06_eV": [6.08, 6.75], "electron_affinity_hse06_eV": [4.48, 5.15], "work_function_eV": [5.28, 5.58], "mean_tensile_surface_stress_averaged_over_directions_N_per_m": -0.5, "outer_atoms_move_out_from_slab_middle_A": [{"S": 0.21}, {"S": -0.07}]}, "ground_state": {"method": "r²SCAN", "program": "dft", "energy_above_hull_meV_per_atom": 0, "magnetic_order": "none"}, "notes_on_the_results": {"notes": ["Relaxing moves Co atoms by up to 1.2 Å, so the values are of a face that has rearranged, and may no longer end as it was cut.", "The slab has no gap, because its faces have states of their own or charge passes between them. Moments or a larger reconstruction could open a gap and lower the energy.", "The band edges in HSE06 rest on its gap for the crystal, of 1.60 eV. If this gap lies between the filled and the empty d levels of Co, HSE06 may overstate it, since in pyrite it sets such levels over 1 eV farther apart than GW does (Zhang and Jiang, 2021, Front. Chem. 9, 747972).", "HSE06 was run on a mesh that is coarse for a slab with no gap, so its band edges are less sure.", "Another cut of this face gives 1.11 J/m², as the mean of its two sides."]}, "run_times": {"this_property": ["The learned potential PET-OMat, first guess at the structure, which DFT may not use (14 atoms): 8 s on 4 vCPUs (AMD EPYC).", "The learned potential PET-OMat, screening and relaxations of candidate slabs, 5 runs (at most 128 atoms): from 79 s (1 face) to 4.3 min (7 faces) on 16 vCPUs, summing to 13 min.", "r²SCAN single point, 27 runs: from 17 s (14 atoms, 180 k-points) to 12 min (126 atoms, 36 k-points, cell with vacuum) on 16 vCPUs, summing to 62 min.", "r²SCAN single point, 8 runs (14 atoms): from 15 s (150 k-points) to 5.7 min (1,035 k-points) on 4 vCPUs (AMD EPYC), summing to 15 min.", "r²SCAN relaxation in a fixed cell, 8 runs (cell with vacuum): from 45 s (56 atoms, 12 k-points, 5 steps) to 3.5 min (84 atoms, 24 k-points, 5 steps) on 16 vCPUs (AMD EPYC), summing to 14 min.", "r²SCAN single point with band energies (140 atoms, 15 k-points, bands at 14 k-points, cell with vacuum): 8.2 min on 16 vCPUs (AMD EPYC).", "r²SCAN single point with band energies, 2 runs (14 atoms, bands at 1 k-point): 5 s (4×4×4 k-mesh) and 5 s (5×5×5 k-mesh) on 4 vCPUs (AMD EPYC).", "HSE06 single point with band energies (14 atoms, 4×4×4 k-mesh, bands at 3 k-points): 39 s on 16 vCPUs (AMD EPYC).", "HSE06 single point, 3 runs (cell with vacuum): from 3.6 min (56 atoms, 9 k-points) to 6.0 min (84 atoms, 6 k-points) on 16 vCPUs (AMD EPYC), summing to 14 min.", "Together these used 31 vCPU-hours.", "These runs were for 8 cuts of its faces together."]}}